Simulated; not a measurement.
{"material": "amorphous SiO₂/largely crystalline HfO₂ with an oxide layer of 50% Ga and 50% Lu", "family": "dipole layers between amorphous silica and largely crystalline hafnia", "design": {"dopant": "Ga", "codopant": "Lu", "share": 50}, "added_cations_1e14_per_cm2": {"Ga": 3.63, "Lu": 3.63}, "method": "Learned potentials made this structure. NEP89 quenched the two films, and PET-MAD relaxed them, and then, with every mass set to 25 u, melted the middle of the stack at 5000 K, held it at 3200 K for 4.5 ps, cooled it to 1400 K in 9 ps and then to 100 K, and relaxed it. r²SCAN at 500 eV (PAW, Γ point, dipole correction) then relaxed it for up to 12 steps, towards 0.12 eV/Å. Atoms tagged 0 stayed where the potentials put them, and those tagged 2 moved as one body. The undoped stacks' and crystalline oxides' values were calculated beforehand in the DFT code, with the same PAW files. A threshold shift is the vacuum step of a blank, which is the same stack with a layer of HfO₂, less this stack's.", "check_against_measurements": "This method missed its check: for six elements, differences between mean shifts were 0.32 V off, where 0.25 was allowed and predicting no change gives 0.44. That supports a large change's direction, and not its size. The other quantities are unchecked. No measured shift was compared for Ga. No measured shift was compared for Lu.", "limits": "There is no silicon channel, gate metal or fixed charge, and the layer was put at the interface by hand. The potentials have no explicit long-range electrostatics. PET-MAD's energies favour large dipoles more than r²SCAN's do, so it probably exaggerates differences between layers. The slab's free faces can set its gap. The melt's height is fixed by an assumed volume for each oxide, which the added thickness mostly repeats.", "note": "This is one small glass. Its step scatters from glass to glass by 0.6 to 1.2 V, depending on the layer, so only the mean of many is a prediction. A state's shares are as the DFT code divides it among the atoms, and another division would give other shares.", "zero_of_the_shifts": "The blank only adds HfO₂ to HfO₂, which should shift nothing, yet its vacuum step lies 0.26 ± 0.05 V from that of the stack with no layer, for an unknown cause. So the zero of these shifts is unsure by about that much, and those from the blank were mostly more negative than the measured ones.", "threshold_shift_of_all_cells_V": {"mean": 0.022, "standard_error": 0.071, "cells": 127, "mean_from_the_stack_with_no_layer": 0.288}, "r2SCAN": {"vacuum_step_hafnia_less_silica_eV": -1.101, "slab_gap_eV": 3.846, "highest_filled_state_shares": {"O": 0.9, "Si": 0.0, "Hf": 0.02, "Lu": 0.07, "Ga": 0.01}, "lowest_empty_state_shares": {"O": 0.55, "Si": 0.06, "Hf": 0.07, "Lu": 0.02, "Ga": 0.29}, "threshold_shift_V": -0.826, "largest_force_left_eV_per_angstrom": 0.091, "dopants": {"Ga": {"effective_coordination_number": 3.74, "oxygen_bond_angstrom": 1.842, "share_of_its_oxygens_on_Si": 0.29, "share_of_its_oxygens_on_Hf": 0.57}, "Lu": {"effective_coordination_number": 5.12, "oxygen_bond_angstrom": 2.199, "share_of_its_oxygens_on_Si": 0.24, "share_of_its_oxygens_on_Hf": 0.71}}, "Si_O_Si_bridges": 44, "oxygens_on_one_Si": 8, "O_O_bonds": 0}, "structure_from_the_learned_potentials": {"cell_angstrom": [10.5, 10.5, 29.0], "elements": "O O O O Si O O Si Si Si O O Si O O O O Si Si O O O O O Si Si O Si O O O O O Si Si Si O Si Si Si Si O O O O O O Si O O O O O O O O O O Si Si Si O O Si O O Si O O O Si O O O O O Hf O O Hf O O O O Hf O O O O O O O Hf O Hf O Hf O O Hf O O Hf Hf Hf Hf O Hf Hf O O Hf O O Hf O O O O O O Hf Hf O Hf O O O O O Hf Hf Hf O O Hf O Hf O O Hf O O O O Lu O O O Ga Lu O O O O Ga O O Ga O Ga Lu Lu O", "tags": "10110100000110001001000101100101011111111000110110010101111011101001000121111222212212211111221112221112111221121212212121112112121222221221122211111111111111111111", "positions_angstrom": [[1.854, 6.662, 10.673], [8.428, 9.501, 7.528], [1.142, 2.617, 9.786], [1.662, 8.456, 12.621], [6.46, 1.243, 6.051], [8.857, 7.898, 12.019], [7.334, 5.438, 5.768], [0.918, 10.482, 6.565], [5.293, 10.36, 8.296], [8.407, 6.592, 6.226], [3.147, 2.494, 6.134], [8.647, 4.812, 12.644], [7.43, 8.098, 11.366], [2.041, 4.934, 6.104], [6.105, 4.55, 8.018], [6.341, 0.931, 7.644], [5.22, 10.422, 9.904], [0.314, 2.493, 8.378], [7.405, 8.448, 8.223], [1.991, 9.262, 10.15], [0.814, 1.424, 7.288], [8.409, 8.034, 5.396], [5.873, 8.886, 7.834], [4.695, 5.485, 10.004], [0.693, 5.272, 6.972], [6.348, 0.214, 11.019], [5.892, 1.327, 12.082], [3.574, 0.929, 6.179], [9.287, 2.164, 8.771], [5.238, 3.01, 10.198], [3.861, 0.274, 7.655], [6.662, 9.45, 12.032], [2.281, 0.068, 5.667], [0.59, 9.298, 9.321], [2.428, 8.085, 11.169], [10.147, 5.139, 12.216], [6.497, 0.324, 18.601], [0.572, 6.484, 9.705], [9.132, 1.195, 10.062], [7.356, 4.689, 13.61], [2.869, 1.68, 13.194], [7.872, 6.982, 7.718], [10.147, 10.115, 5.617], [5.003, 0.852, 5.381], [0.028, 1.138, 16.066], [10.317, 7.906, 9.57], [0.218, 3.897, 7.637], [5.327, 2.858, 11.856], [3.868, 2.782, 12.512], [9.927, 5.966, 6.201], [1.153, 6.205, 8.2], [6.42, 6.857, 11.443], [7.592, 0.254, 5.391], [3.635, 0.208, 13.38], [3.555, 4.084, 8.145], [7.63, 0.742, 10.237], [4.021, 7.882, 11.211], [6.301, 3.873, 12.63], [0.702, 2.499, 11.378], [6.264, 4.364, 6.386], [4.847, 6.432, 11.314], [10.138, 10.452, 9.867], [10.104, 5.544, 10.607], [4.898, 4.13, 9.058], [9.66, 1.965, 11.38], [6.743, 2.852, 5.936], [3.355, 4.049, 6.519], [0.678, 3.886, 12.224], [0.94, 9.397, 7.769], [4.732, 4.597, 5.831], [8.635, 9.6, 5.918], [7.543, 8.531, 9.813], [4.534, 9.471, 21.804], [3.957, 9.284, 17.932], [4.327, 5.735, 12.651], [5.78, 2.879, 18.117], [4.476, 6.072, 14.614], [7.302, 0.725, 23.563], [2.005, 9.469, 21.597], [0.762, 2.471, 23.186], [7.302, 7.727, 23.575], [8.098, 6.282, 17.631], [7.302, 4.22, 23.569], [4.859, 4.225, 23.612], [1.939, 2.451, 19.461], [4.859, 7.719, 23.614], [4.538, 2.473, 21.798], [8.659, 7.585, 19.964], [6.898, 1.343, 14.741], [8.045, 4.173, 19.857], [0.139, 2.558, 18.771], [2.98, 0.764, 19.954], [6.007, 2.472, 23.192], [9.781, 9.471, 21.806], [1.956, 6.064, 19.519], [0.172, 6.231, 13.385], [7.354, 2.336, 19.225], [4.86, 0.724, 23.614], [7.254, 5.98, 21.614], [6.006, 9.471, 23.195], [0.249, 5.43, 18.844], [4.701, 0.908, 16.069], [10.055, 2.837, 16.914], [0.757, 5.972, 23.188], [6.461, 2.725, 15.978], [2.362, 9.44, 19.303], [0.189, 7.332, 16.378], [3.419, 7.721, 22.083], [6.002, 5.972, 23.195], [6.762, 6.131, 14.159], [4.964, 4.144, 15.655], [8.666, 7.723, 22.097], [8.135, 2.525, 17.35], [7.252, 9.473, 21.61], [7.229, 6.003, 19.465], [4.536, 5.974, 21.795], [10.115, 4.225, 23.616], [8.535, 0.761, 19.986], [2.056, 7.725, 23.561], [1.816, 9.582, 15.329], [9.782, 5.975, 21.802], [9.906, 7.099, 18.213], [7.815, 9.469, 19.343], [1.332, 10.238, 17.854], [3.422, 4.223, 22.08], [5.401, 5.555, 18.986], [6.347, 8.034, 19.016], [2.009, 2.474, 21.597], [2.925, 4.195, 19.886], [2.056, 4.218, 23.554], [4.626, 7.336, 18.21], [3.424, 0.722, 22.08], [8.67, 4.224, 22.095], [10.116, 0.723, 23.615], [9.785, 2.475, 21.802], [0.761, 9.469, 23.187], [0.955, 7.917, 19.283], [8.673, 0.723, 22.092], [2.056, 0.72, 23.551], [9.561, 8.949, 14.578], [0.002, 9.624, 16.231], [2.006, 5.978, 21.602], [10.113, 7.72, 23.619], [7.258, 2.477, 21.608], [6.467, 9.246, 16.006], [2.549, 0.999, 16.254], [2.337, 2.181, 14.59], [2.7, 2.631, 17.647], [0.137, 4.417, 15.973], [10.239, 8.064, 13.173], [7.302, 7.337, 15.89], [7.721, 3.918, 14.976], [9.064, 9.09, 17.742], [3.394, 7.668, 19.962], [2.601, 6.071, 15.017], [2.872, 9.048, 13.975], [3.027, 6.079, 17.853], [4.429, 8.187, 14.233], [5.455, 10.218, 17.235], [5.346, 6.776, 16.437], [0.863, 5.906, 15.319], [4.164, 4.199, 17.664], [5.705, 10.29, 14.216], [1.68, 1.451, 12.096]]}, "structure_after_r2SCAN": {"cell_angstrom": [10.5, 10.5, 29.0], "elements": "O O O O Si O O Si Si Si O O Si O O O O Si Si O O O O O Si Si O Si O O O O O Si Si Si O Si Si Si Si O O O O O O Si O O O O O O O O O O Si Si Si O O Si O O Si O O O Si O O O O O Hf O O Hf O O O O Hf O O O O O O O Hf O Hf O Hf O O Hf O O Hf Hf Hf Hf O Hf Hf O O Hf O O Hf O O O O O O Hf Hf O Hf O O O O O Hf Hf Hf O O Hf O Hf O O Hf O O O O Lu O O O Ga Lu O O O O Ga O O Ga O Ga Lu Lu O", "tags": "10110100000110001001000101100101011111111000110110010101111011101001000121111222212212211111221112221112111221121212212121112112121222221221122211111111111111111111", "positions_angstrom": [[1.899, 6.597, 10.629], [8.428, 9.501, 7.528], [1.178, 2.574, 9.755], [1.649, 8.339, 12.568], [6.46, 1.243, 6.051], [8.906, 7.83, 11.968], [7.334, 5.438, 5.768], [0.918, 10.482, 6.565], [5.293, 10.36, 8.296], [8.407, 6.592, 6.226], [3.147, 2.494, 6.134], [8.72, 4.648, 12.53], [7.477, 8.047, 11.335], [2.041, 4.934, 6.104], [6.105, 4.55, 8.018], [6.341, 0.931, 7.644], [5.231, 10.384, 9.901], [0.314, 2.493, 8.378], [7.405, 8.448, 8.223], [2.02, 9.212, 10.124], [0.814, 1.424, 7.288], [8.409, 8.034, 5.396], [5.873, 8.886, 7.834], [4.703, 5.508, 9.942], [0.693, 5.272, 6.972], [6.379, 0.161, 10.997], [5.888, 1.256, 12.044], [3.574, 0.929, 6.179], [9.287, 2.164, 8.771], [5.217, 3.003, 10.192], [3.861, 0.274, 7.655], [6.712, 9.396, 12.004], [2.281, 0.068, 5.667], [0.606, 9.269, 9.322], [2.446, 8.022, 11.13], [10.22, 5.011, 12.148], [6.541, -0.007, 18.512], [0.59, 6.449, 9.699], [9.15, 1.171, 10.048], [7.457, 4.545, 13.525], [2.896, 1.521, 13.133], [7.872, 6.982, 7.718], [10.147, 10.115, 5.617], [5.003, 0.852, 5.381], [0.064, 0.842, 15.952], [10.339, 7.876, 9.591], [0.218, 3.897, 7.637], [5.328, 2.784, 11.836], [3.884, 2.672, 12.518], [9.927, 5.966, 6.201], [1.153, 6.205, 8.2], [6.458, 6.82, 11.385], [7.592, 0.254, 5.391], [3.642, 0.041, 13.315], [3.555, 4.084, 8.145], [7.649, 0.721, 10.223], [4.04, 7.837, 11.204], [6.348, 3.757, 12.6], [0.76, 2.409, 11.342], [6.264, 4.364, 6.386], [4.886, 6.4, 11.276], [10.154, 10.428, 9.85], [10.152, 5.456, 10.558], [4.898, 4.13, 9.058], [9.705, 1.918, 11.368], [6.743, 2.852, 5.936], [3.355, 4.049, 6.519], [0.787, 3.795, 12.177], [0.94, 9.397, 7.769], [4.732, 4.597, 5.831], [8.635, 9.6, 5.918], [7.577, 8.536, 9.801], [4.609, 9.085, 21.622], [4.015, 8.942, 17.783], [4.412, 5.619, 12.572], [5.893, 2.543, 17.961], [4.608, 5.902, 14.546], [7.378, 0.338, 23.382], [2.08, 9.083, 21.416], [0.838, 2.085, 23.004], [7.378, 7.341, 23.394], [8.18, 5.943, 17.473], [7.378, 3.834, 23.388], [4.934, 3.839, 23.431], [1.988, 2.06, 19.299], [4.934, 7.333, 23.433], [4.613, 2.087, 21.617], [8.739, 7.214, 19.799], [6.952, 1.192, 14.602], [8.141, 3.816, 19.698], [0.19, 2.219, 18.618], [3.056, 0.385, 19.787], [6.083, 2.086, 23.011], [9.856, 9.084, 21.625], [2.044, 5.688, 19.335], [0.222, 6.085, 13.321], [7.471, 1.974, 19.056], [4.936, 0.338, 23.433], [7.329, 5.594, 21.433], [6.081, 9.085, 23.014], [0.344, 5.054, 18.637], [4.719, 0.609, 15.956], [10.178, 2.583, 16.756], [0.833, 5.586, 23.007], [6.618, 2.564, 15.848], [2.429, 9.065, 19.153], [0.287, 7.052, 16.272], [3.495, 7.335, 21.902], [6.077, 5.586, 23.014], [6.897, 5.991, 14.057], [5.072, 3.961, 15.559], [8.742, 7.337, 21.916], [8.26, 2.252, 17.192], [7.328, 9.087, 21.429], [7.304, 5.628, 19.284], [4.612, 5.587, 21.614], [10.19, 3.839, 23.435], [8.63, 0.379, 19.811], [2.131, 7.339, 23.38], [1.788, 9.293, 15.182], [9.858, 5.589, 21.621], [9.991, 6.735, 18.078], [7.849, 9.101, 19.207], [1.368, 9.906, 17.744], [3.498, 3.837, 21.899], [5.483, 5.2, 18.784], [6.399, 7.671, 18.915], [2.084, 2.088, 21.416], [2.996, 3.809, 19.707], [2.131, 3.832, 23.373], [4.713, 6.993, 18.038], [3.5, 0.336, 21.899], [8.746, 3.838, 21.914], [10.191, 0.337, 23.434], [9.86, 2.089, 21.621], [0.836, 9.083, 23.006], [1.029, 7.537, 19.153], [8.748, 0.337, 21.911], [2.131, 0.333, 23.37], [9.414, 8.585, 14.611], [0.024, 9.344, 16.166], [2.082, 5.592, 21.42], [10.189, 7.334, 23.438], [7.333, 2.091, 21.427], [6.582, 9.087, 15.901], [2.586, 0.673, 16.099], [2.331, 1.978, 14.534], [2.739, 2.271, 17.496], [0.281, 4.151, 15.791], [10.253, 7.899, 13.167], [7.538, 7.224, 15.773], [7.864, 3.764, 14.874], [9.067, 8.71, 17.578], [3.468, 7.292, 19.788], [2.716, 5.938, 14.876], [2.935, 8.821, 13.883], [3.122, 5.715, 17.671], [4.522, 8.04, 14.144], [5.487, 9.949, 17.132], [5.514, 6.634, 16.28], [1.0, 5.667, 15.204], [4.23, 3.815, 17.546], [5.741, 10.111, 14.154], [1.727, 1.324, 12.01]]}, "run_times": ["melt and quench of 2 cells with the learned potential PET-MAD, 64 runs (164 atoms): 2,019 to 6,539 s each on 4 vCPUs (AMD EPYC, Intel Xeon).", "r²SCAN relaxation, 128 runs (164 atoms): 152 to 1,283 s each on 16 vCPUs (AMD EPYC, Intel Xeon).", "HSE06 single point, 3 runs (164 atoms): 629 to 732 s each on 16 vCPUs (AMD EPYC)."]}